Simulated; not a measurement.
{"material": "amorphous Ge₃₁Sb₂₃Te₃₀Se₁₆", "family": "infrared chalcogenide glasses", "design": {"base": "Ge", "second": "Te", "second_percent": 30, "third": "Se", "third_percent": 16, "fourth": "Sb", "fourth_percent": 23}, "nominal_atomic_percent": {"Ge": 31.0, "Sb": 23.0, "Se": 16.0, "Te": 30.0}, "method": "One cell of this glass, which learned potentials quenched from the melt and DFT then relaxed. One cell's values scatter about the glass's. The melts were cooled under a load, which was chosen to bring six trial glasses near their measured densities. So fast a quench leaves more disorder than a real glass has, and the composition may really crystallise or unmix. VASP then calculated the cells in r²SCAN+rVV10 at one k-point, without spin. A cell counts as relaxed if no force is over 0.15 eV/Å. A learned potential proposes how the ions follow a strain or a field, and directions in which it slides are pinned. That can leave one cell's modulus a fifth too high. The moduli are Voigt's averages, an upper bound. Neighbours are counted within 0.4 Å of the sum of their covalent radii but not across four-membered rings, and their means are over the atoms. The mean bond length averages each kind of bond's median. The formation energy is from the elements' crystals and molecules, whose runs had their own cutoff and k-meshes, with no correction. The electrons' responses are plain r²SCAN's. The spectrum is of independent electrons on a finer mesh, with the empty bands raised by HSE06's shift. Tauc's line is fitted where α is 100,000 to 400,000 per cm. The index is at 1550 nm, from that spectrum alone. The index leaves out the defects' absorption, below the Tauc gap or under 0.25 eV in r²SCAN. A nearly gapless cell's index can be a fifth from the others'.", "check_against_measurements": {"summary": "Against measurements on chalcogenide films and glasses, this method's mean error, and its root-mean-square error in a change, were: density 3% low and 4% (32 cases, and 1 with no value); Young's modulus 14% low and 20% (32 cases); index 7% high and 11% (18 cases); dielectric constant κ 4% high and 24% (8 cases, and 2 with no value); Tauc gap 22% low and 29% (27 cases). Over amorphous materials of all sorts, they were 1% high and 2% for 50 bond lengths, and 1% high and 13% for 53 coordination numbers. Between like materials the Tauc gap did no better than predicting no change. There were too few cases to judge dielectric constant κ. No formation energy or thermal conductivity was compared.", "properties": {"density": {"bar": "met", "least_change_taken_as_resolved": "10%"}, "Young's modulus": {"bar": "missed, with an error in a change of 20%, against a bar of 13% and 44% for predicting no change", "least_change_taken_as_resolved": "22%"}, "refractive index": {"bar": "missed, with an error in a change of 11%, against a bar of 3.5% and 22% for predicting no change", "least_change_taken_as_resolved": "13%"}, "mean bond length": {"bar": "missed, with an error in a change of 2.7% among films, against a bar of 2% and 22% for predicting no change", "least_change_taken_as_resolved": "4%"}, "mean coordination number": {"bar": "missed, with an error in a change of 13% (15% among films), against a bar of 10% and 69% for predicting no change", "least_change_taken_as_resolved": "17%"}}, "failed": {"Tauc gap, between like materials": "an error in a change of 29%, against a bar of 9% and 24% for predicting no change"}}, "atoms_in_the_cell": {"Ge": 30, "Sb": 22, "Se": 16, "Te": 29}, "density_g_per_cm3": 5.389, "youngs_modulus_gpa": 23.279, "mean_coordination": 2.887, "mean_bond_length_angstrom": 2.695, "formation_energy_ev_per_atom": 0.011, "bulk_modulus_gpa": 19.53, "shear_modulus_gpa": 8.944, "failures": [], "structure_from_the_learned_potential": {"cubic_cell_side_angstrom": 14.421, "positions_angstrom": {"Ge": [[5.391, 3.544, 0.993], [11.137, 5.843, 11.323], [10.391, 12.929, 11.042], [2.72, 6.762, 0.116], [4.341, 8.626, 13.799], [5.969, 8.381, 6.196], [10.955, 11.449, 6.196], [3.786, 0.939, 4.939], [12.764, 10.334, 4.875], [1.571, 12.56, 4.478], [0.271, 7.278, 3.429], [14.28, 11.286, 3.168], [12.295, 7.634, 7.992], [7.76, 0.095, 6.055], [0.978, 1.305, 11.15], [13.508, 4.896, 5.317], [3.881, 2.843, 13.543], [4.675, 11.431, 1.533], [7.144, 12.127, 12.922], [10.574, 5.257, 2.751], [4.733, 4.882, 4.607], [10.271, 13.965, 8.832], [3.157, 4.175, 6.529], [10.052, 2.222, 8.941], [0.48, 1.28, 6.823], [13.322, 4.15, 8.71], [12.199, 13.655, 12.493], [12.403, 8.002, 4.067], [7.834, 4.284, 0.444], [6.754, 0.036, 9.959]], "Sb": [[12.256, 9.932, 13.348], [3.854, 0.768, 8.801], [8.311, 1.163, 1.689], [3.782, 13.629, 12.688], [2.442, 9.959, 5.401], [2.147, 7.023, 5.429], [9.692, 9.498, 7.48], [7.247, 3.745, 4.542], [10.454, 11.105, 0.923], [6.087, 6.074, 7.581], [0.315, 0.982, 2.42], [8.019, 12.819, 2.778], [12.712, 6.495, 14.326], [13.534, 13.035, 1.267], [8.463, 9.898, 13.546], [7.314, 4.766, 11.068], [0.688, 6.782, 10.611], [4.477, 10.252, 7.482], [10.952, 13.951, 0.446], [14.237, 12.028, 13.04], [8.214, 7.009, 9.321], [5.193, 7.602, 11.334]], "Se": [[5.857, 1.71, 2.472], [13.231, 8.483, 10.146], [7.101, 9.122, 10.388], [1.664, 2.676, 5.116], [8.475, 14.015, 12.113], [3.23, 10.774, 14.061], [11.185, 5.51, 8.84], [14.413, 6.091, 7.413], [12.141, 12.8, 7.815], [11.111, 7.838, 2.084], [8.269, 5.156, 6.485], [2.849, 13.848, 6.774], [7.642, 2.159, 9.013], [5.029, 1.454, 11.932], [11.382, 6.283, 5.37], [6.048, 13.222, 0.331]], "Te": [[8.004, 12.735, 8.138], [1.484, 1.723, 13.714], [10.465, 10.345, 11.132], [7.899, 5.829, 2.639], [12.424, 2.746, 6.557], [12.791, 1.332, 11.076], [8.247, 9.085, 5.119], [14.289, 5.22, 1.886], [10.051, 13.462, 4.742], [5.303, 11.832, 11.087], [1.137, 8.295, 12.897], [10.963, 4.261, 0.223], [5.277, 2.407, 6.799], [1.901, 13.366, 10.443], [3.368, 4.383, 2.418], [7.576, 6.449, 13.318], [0.875, 9.263, 1.843], [3.27, 5.145, 12.427], [6.371, 9.282, 1.105], [0.056, 10.241, 6.871], [1.989, 2.942, 9.319], [13.749, 14.145, 4.809], [4.658, 7.538, 3.999], [2.688, 13.882, 2.389], [5.922, 13.002, 4.706], [13.582, 4.798, 12.014], [9.831, 3.419, 11.562], [3.426, 8.126, 9.0], [9.996, 2.334, 3.605]]}}, "structure_relaxed_by_dft": {"cubic_cell_side_angstrom": 14.464, "positions_angstrom": {"Ge": [[5.35, 3.558, 1.043], [10.965, 5.957, 11.31], [10.628, 12.923, 11.092], [2.438, 6.796, 14.313], [4.433, 8.678, 13.995], [5.917, 8.428, 6.019], [10.991, 11.328, 6.309], [3.853, 0.906, 5.011], [12.783, 10.383, 4.859], [1.459, 12.705, 4.529], [0.281, 7.541, 3.117], [14.166, 11.524, 3.165], [11.685, 7.64, 7.874], [7.85, 0.173, 6.264], [1.052, 1.238, 11.273], [13.715, 4.798, 5.285], [3.843, 2.855, 13.603], [4.757, 11.486, 1.53], [7.28, 12.185, 12.95], [10.652, 4.718, 3.076], [4.615, 4.74, 4.635], [10.554, 13.93, 8.829], [3.11, 4.203, 6.721], [10.448, 2.167, 8.951], [0.527, 1.185, 7.048], [13.199, 4.028, 8.683], [12.359, 13.791, 12.569], [12.483, 8.104, 3.956], [7.9, 4.121, 0.398], [7.044, 0.127, 10.014]], "Sb": [[12.583, 10.099, 13.772], [3.959, 0.65, 8.96], [8.256, 0.997, 1.737], [3.865, 13.609, 12.783], [2.521, 10.089, 5.072], [2.177, 7.202, 5.064], [9.526, 9.449, 7.698], [7.123, 3.621, 4.649], [10.534, 11.338, 1.026], [5.755, 6.281, 7.631], [0.378, 1.255, 2.648], [7.978, 12.764, 3.042], [12.247, 6.597, 14.442], [13.462, 13.443, 1.428], [8.665, 9.99, 13.661], [7.23, 4.704, 10.97], [0.521, 6.724, 10.358], [4.497, 10.438, 7.177], [10.91, 14.157, 0.35], [14.418, 12.313, 13.389], [8.04, 7.017, 9.219], [5.105, 7.813, 11.401]], "Se": [[5.835, 1.694, 2.551], [13.188, 8.474, 9.608], [7.243, 9.08, 10.614], [1.633, 2.652, 5.333], [8.682, 14.052, 12.145], [3.318, 10.857, 14.06], [11.039, 5.481, 8.804], [0.29, 5.519, 7.427], [12.346, 12.608, 7.84], [10.988, 7.879, 2.14], [7.967, 5.275, 6.535], [2.716, 13.956, 6.905], [8.046, 2.067, 8.713], [5.054, 1.499, 12.029], [11.722, 6.513, 5.61], [6.14, 13.261, 0.299]], "Te": [[8.171, 12.761, 8.27], [1.423, 1.698, 13.822], [10.793, 10.368, 11.363], [8.015, 5.566, 2.693], [12.258, 2.759, 6.457], [12.945, 1.287, 10.937], [8.351, 9.002, 5.174], [0.052, 5.598, 1.377], [10.09, 13.393, 4.856], [5.419, 11.914, 11.128], [1.3, 8.458, 12.47], [11.029, 4.034, 0.507], [5.234, 2.431, 7.007], [1.908, 13.325, 10.574], [3.204, 4.198, 2.473], [7.404, 6.297, 13.285], [0.614, 9.632, 1.55], [3.131, 5.038, 12.334], [6.546, 9.39, 1.179], [0.2, 10.046, 6.69], [2.192, 2.826, 9.514], [13.744, 14.35, 4.919], [4.773, 7.333, 3.783], [2.633, 14.028, 2.467], [5.864, 13.085, 4.939], [13.431, 4.984, 12.025], [9.763, 3.536, 11.587], [3.465, 8.515, 8.977], [10.137, 2.057, 3.61]]}}, "run_times": ["melt and quench on a learned NEP in LAMMPS, and an anneal on PET-MAD-S 1.6, 6 runs (97 to 103 atoms): 703 to 1,381 s each on 4 vCPUs (AMD EPYC, Intel Xeon).", "r²SCAN+rVV10 relaxation in VASP, 6 runs (97 to 103 atoms): 549 to 1,634 s each on 16 vCPUs (AMD EPYC).", "r²SCAN response to a field in VASP, with no result: 8,563 s on 16 vCPUs (AMD EPYC).", "r²SCAN+rVV10 elastic constants in VASP, 6 runs (97 to 103 atoms): 793 to 1,426 s each on 16 vCPUs (AMD EPYC, Intel Xeon).", "HSE06 levels in VASP, 4 runs (97 to 103 atoms): 159 to 264 s each on 16 vCPUs (AMD EPYC, Intel Xeon).", "r²SCAN optical spectrum in VASP, 4 runs (97 to 103 atoms): 577 to 1,432 s each on 16 vCPUs (AMD EPYC).", "r²SCAN response to a field in VASP, 3 runs (97 to 103 atoms): 2,108 to 7,063 s each on 16 vCPUs (AMD EPYC, Intel Xeon).", "r²SCAN+rVV10 force constants in VASP, 2 runs (103 atoms): 686 to 700 s each on 16 vCPUs (AMD EPYC)."]}